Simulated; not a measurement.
{"formula": "LaNi5In7", "space_group": "Imm2", "property": "orbital make-up of the electronic states", "method": {"name": "r²SCAN, with Löwdin's projections of the states", "program": "our DFT code", "known_error": "In our tests on 61 crystals, our DFT code and VASP agreed within 0.05 eV on a centre and 1 point on a share nine times in ten, but another choice of orbitals often changes a share by 10 to 60% of itself, and typically moves a centre by 0.1 eV, or by 0.3 for an early metal's d and 0.7 for a metal's p."}, "notes": ["Our DFT code projects the states on free atoms' orbitals, made orthogonal by Löwdin's method, and our own script averages over energy, so counts and shares are approximate.", "A shell's centre is the mean energy of the middle 80% of its filled states, over all its element's atoms, and its marks are the means around their 10% and 90% points. Its count includes its share of the bonds, so a formally empty shell has one too.", "Energies are from the Fermi level, and states are counted down to −12 eV, or −17 for La 5d, In 5s and In 5p. A shell may have gaps between its marks, so its centre is a mean and needn't be a level. Weight in a distant band can pull a mark far out, and the centre too.", "Densities of states are of both spins, and are converged to about 5%, except beside narrow peaks and in dips. Those at the Fermi level are averaged over about 0.1 eV, so beside a steep edge they take in its tail.", "The rest of the states lies in shells that aren't named, such as most elements' outer s, or in no orbital, as between the atoms. Most metals' empty p shells aren't projected on, so their neighbours' counts and shares take in part of that weight.", "The d shell of La is wide enough to take in part of the neighbours' states, so its weight in the filled states and at the Fermi level can be too high.", "The f shell of La is empty in the free atom, so its count is mixed in from other states, and its weight in the filled states and at the Fermi level depends much on the projection.", "These states are calculated without spin–orbit coupling, which would split In 5p."], "structure": {"cell": {"a": 5.401, "b": 9.339, "c": 9.27}, "sites": [["La", "2a", 0, 0, 0], ["Ni", "2b", 0, 0.5, 0.2731], ["Ni", "8e", 0.2429, 0.2523, 0.7538], ["In", "2a", 0, 0, 0.3483], ["In", "2a", 0, 0, 0.6697], ["In", "2b", 0, 0.5, 0.7351], ["In", "4d", 0, 0.2991, 0.4875], ["In", "4d", 0, 0.3417, 0.0265]], "relaxed_in": "r²SCAN", "starting_structure": "a calculated one from the Alexandria database"}, "values": {"filled_shells": {"La 5d": {"electrons_per_atom": 2.5, "centre_eV": -2.5, "lower_mark_eV": -6.4, "upper_mark_eV": -0.3}, "La 4f": {"electrons_per_atom": 0.2, "centre_eV": -1.67, "lower_mark_eV": -4.1, "upper_mark_eV": -0.3}, "Ni 3d": {"electrons_per_atom": 8.9, "centre_eV": -1.56, "lower_mark_eV": -2.7, "upper_mark_eV": -0.7}, "In 5s": {"electrons_per_atom": 1.1, "centre_eV": -5.92, "lower_mark_eV": -9.2, "upper_mark_eV": -2.3}, "In 5p": {"electrons_per_atom": 2.2, "centre_eV": -3.51, "lower_mark_eV": -7.8, "upper_mark_eV": -0.7}}, "states_at_the_fermi_level_per_eV_per_atom": 0.53, "mean_states_per_eV_per_atom_in_ranges_from_the_fermi_level": {"−1.5 to 0 eV": 1.3, "−0.3 to 0 eV": 0.77, "0 to 0.3 eV": 0.45, "0 to 1.5 eV": 0.37}, "shares_at_the_fermi_level_percent": {"Ni 3d": 56, "In 5p": 25, "La 5d": 10, "In 5s": 4, "La 4f": 1, "the rest": 4}, "states_at_the_fermi_level_per_eV_per_atom_of_its_element": {"La 5d": 0.7, "La 4f": 0.048, "Ni 3d": 0.77, "In 5s": 0.04, "In 5p": 0.24}}, "ground_state": {"method": "r²SCAN", "program": "our DFT code", "energy_above_hull_meV_per_atom": 109, "magnetic_order": "none"}, "notes_on_the_results": {"notes": ["Within 1.5 eV of the Fermi level the density of states, per eV and atom and averaged over about 0.1 eV, is highest (2.63) at −1.05 eV. It stays above half of that from −2.23 to −0.83 eV, which reaches beyond those 1.5 eV. Within 1.5 eV of the Fermi level it is lowest (0.30) at +1.15 eV."]}, "run_times": {"this_property": ["Our DFT code, r²SCAN single point with density of states (13 atoms, 8×8×8 k-mesh, 14×14×14 k-mesh for the density of states): 87 s on 16 vCPUs (AMD EPYC)."]}}